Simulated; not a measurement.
{"formula": "BaCaNiF7", "space_group": "P2_1/c", "property": "electric field gradients and quadrupole couplings", "method": {"name": "r²SCAN+U (U = 2.4 eV on Ni)", "program": "our DFT code", "known_error": "In our tests on 74 crystals, none a known magnet or with a U, 83 quadrupole couplings lay typically 10% from the measured ones, but small ones can be far off, and in four salts with nearly degenerate d orbitals Fe's Mössbauer splittings were mostly 1.6 to 3 times too large."}, "notes": ["The gradients are for atoms at rest. Vzz is the tensor's principal value of largest size. A coupling is the size of eQVzz/h, for the isotope's tabulated quadrupole moment Q (Stone, IAEA, INDC(NDS)-0833, 2021). A site's number counts its element's sites in the structure's order.", "The gradient at Ni is less sure than the known error says. In our repeats of gradients over 0.3 × 10²¹ V/m² that passed our other checks, our DFT code's and VASP's sizes differed by over a quarter at 17 of 48 sites of Ni and 12 of 44 of Ir, against 4% of all others.", "The gradients are those of the magnetic state, whose order, uneven filling of the orbitals or slight distortion can give a site a gradient or an asymmetry that the structure's symmetry forbids. Where it makes a site's atoms differ, the largest is given. An NQR line leaves out the hyperfine field of that order, which would split it.", "The remaining notes are on the crystal's structure and ground state.", "In our tests on five chlorides and bromides, the gap in r²SCAN with a U was up to 1.5 eV too narrow. We have tested no fluoride, whose gap may be several eV too narrow.", "r²SCAN+U can choose the wrong magnetic order, or give one to a crystal that really has none."], "caution": "The crystal's structure or ground state is in some doubt; see the notes after the results.", "values": {"sites": {"Ba": {"Vzz_1e21_V_per_m2": 7.93, "asymmetry": 0.38, "Vzz_axis": "at 83° to its shortest bond (to F)", "isotope": "137Ba", "quadrupole_coupling_size_MHz": 45.2, "highest_NQR_line_MHz": 23.2}, "Ca": {"Vzz_1e21_V_per_m2": 2.97, "asymmetry": 0.24, "isotope": "43Ca", "quadrupole_coupling_size_MHz": 2.93, "highest_NQR_line_MHz": 0.625}, "Ni": {"Vzz_1e21_V_per_m2": -19.6, "asymmetry": 0.31, "isotope": "61Ni", "quadrupole_coupling_size_MHz": 76.8, "highest_NQR_line_MHz": 39.0}, "F1": {"Vzz_1e21_V_per_m2": 9.93, "asymmetry": 0.33}, "F2": {"Vzz_1e21_V_per_m2": -2.04, "asymmetry": 0.45}, "F3": {"Vzz_1e21_V_per_m2": 8.39, "asymmetry": 0.2}, "F4": {"Vzz_1e21_V_per_m2": 8.89, "asymmetry": 0.17}, "F5": {"Vzz_1e21_V_per_m2": 8.58, "asymmetry": 0.39}, "F6": {"Vzz_1e21_V_per_m2": 9.68, "asymmetry": 0.42}, "F7": {"Vzz_1e21_V_per_m2": 7.49, "asymmetry": 0.06}}}, "structure": {"cell": {"a": 5.498, "b": 10.88, "c": 9.361, "beta": 92.04}, "sites": [["Ba", "4e", 0.2308, 0.1548, 0.4758], ["Ca", "4e", 0.2253, 0.5741, 0.3648], ["Ni", "4e", 0.3043, 0.6539, 0.7025], ["F", "4e", 0.03, 0.7346, 0.773], ["F", "4e", 0.116, 0.5241, 0.1437], ["F", "4e", 0.1467, -0.0152, 0.1104], ["F", "4e", 0.2228, 0.7369, 0.5291], ["F", "4e", 0.4151, 0.1084, 0.9022], ["F", "4e", 0.3975, 0.5592, 0.858], ["F", "4e", 0.5037, 0.7093, 0.2772]], "relaxed_in": "r²SCAN+U (U = 2.4 eV on Ni)", "starting_structure": "a calculated one from the Materials Project"}, "ground_state": {"method": "r²SCAN+U", "program": "our DFT code", "energy_above_hull_meV_per_atom": 58, "magnetic_order": "antiferromagnetic", "kind_of_order_is_decided_in_this_method": false}, "notes_on_the_results": {"notes": ["The remaining notes are on the crystal's structure and ground state.", "The crystal's relaxation moved far from the starting structure.", "Started from a learned potential's guess instead, DFT relaxes the crystal into another form, with space group P2_1/c and 13.86 Å³ per atom, which is 19 meV per atom lower, and which the energy above the hull doesn't count.", "The magnetic order is undecided, since the lowest states are too close to rank with confidence.", "The electrons with a U may settle in several states, and this is the lowest that a search found in this cell."]}, "run_times": {"this_property": ["Our DFT code, r²SCAN+U single point with electric field gradients (40 atoms, 72 k-points, spin-polarised): 4.0 min on 16 vCPUs (Intel Xeon)."]}}